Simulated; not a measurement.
{"step": "Zr(CH3CH(CH2)CH3)I3* → Zr(CH3C(CH2)CH3)I3* + H*", "abbreviations": {"CH3CH(CH2)CH3": "isobutyl, C4H9"}, "face": "D0₂₃-ZrAl₃(110)", "about": "Part of a network of reactions for the thermal atomic layer deposition of ZrAl3 on itself. The slab was cut from the crystal at rev-vdW-DF2's lattice (a = 4.007, c = 17.296 Å), and is 8.6 Å thick, with its lowest 57% of atoms held and Al outermost. In rev-vdW-DF2 it had the lowest surface energy of 26 endings of 5 low-index faces that aren't polar, each in its smallest cell, at chemical potentials midway between those of the film's equilibria with its two neighbouring solids. In rev-vdW-DF2's tests of this slab with Cl, CO and an adatom, a finer k-mesh than the energies' moved an energy of adsorption by up to 0.03 eV (1.9%), a wider cell (where the site was the same) by 0.01 eV (0.7%), and more held layers by 0.05 eV (3.6%), where the percentages are of those energies' mean size. The film is taken to be this form of the crystal, though it may grow in another, or be amorphous.", "method": "Plane-wave PAW DFT in our DFT code. rev-vdW-DF2 made the structures and vibrations, from starts that learned potentials proposed, and r²SCAN+rVV10, optB88-vdW and RPBE are single points on those structures. optB88-vdW is close kin to rev-vdW-DF2, so their agreement shows little, and RPBE has no dispersion, so it binds large fragments too weakly. A star marks what is adsorbed. Each fragment is alone in its cell on a clean face, where a film that grows is crowded and rough. Energies are electronic, with no zero-point energy unless they say so. The slab is Al66Zr18, with its lowest 48 atoms held, in a cell of 1.47 nm² by 27.5 Å, with a dipole correction. Its k-mesh is 2×2 shifted for structures and 3×3 shifted for energies, which are extrapolated from a Gaussian smearing of 0.2 eV. Each energy had a search for lower electronic states. rev-vdW-DF2's also tested for a magnet, and the other methods have spin only where it found one. Wavenumbers are with the slab held still, so by the reduced mass the stretch of a bond to one of its atoms is too low, by up to about half where that atom is much the lighter. Reactants and products are each at their lowest found, and apart, from runs that aren't among those timed here. Atoms count as bonded within 1.22 times the sum of their covalent radii plus 0.1 Å, and hollows of different stacking aren't told apart.", "search": "The learned potential PET-MAD began 18 scans and 40 guesses with the bonds half made, and refined the lowest, which it also tried at 24 other places. Another learned potential climbed from 32 copies of the lowest tops. DFT tried 2 of the lowest paths, and a lower one may exist. Moves between sites and conformers are taken to be faster than the step. One calculator jumped between all these structures, which is the likely cause of any warning on its trajectory's energy.", "known_errors": ["Against 15 barriers of small molecules on Ru, Rh, Ir and NiAl, derived from measurements (three are those of functionals that match molecular beams, one of them RPBE), the mean absolute error was 0.41 eV (46% of the mean size) in rev-vdW-DF2, 0.50 (55%) in r²SCAN+rVV10, 0.35 (39%) in optB88-vdW and 0.16 (18%) in RPBE. On average rev-vdW-DF2 put the 7 from the gas 0.56 eV (77%) too low, the 5 splittings on the surface 0.29 eV (31%) too low and the 3 recombinations 0.28 eV (22%) too high. In rev-vdW-DF2, 29 differences between them of over 0.2 eV (0.87 on average) were 58% off, and 86% had the right sign. So rev-vdW-DF2 missed our pass mark (0.2 eV and 25%, with differences under 50% off and 85% right in sign). RPBE met it. Trends between faces are barely tested. No measured case had a halogen, a precursor or a large ligand, or was on Mo or a silicide.", "In all 26 whole reactions that were checked against tabulated enthalpies (of metal halides, carbonyls and RuO₄), all four methods put the way from the gaseous precursor to the film too far uphill, by a mean 1.6 to 1.9 eV a molecule (47% to 57% of the mean size). Their spread doesn't show this error, and how it's shared among the steps is unknown.", "A random 162 steps were searched again on PET-MAD alone, about three times as hard and from another seed. In rev-vdW-DF2 its top was over 0.1 eV lower (about 14% of a typical barrier) in 24, and that much higher in 11. Only 10 of the lower ones were converged saddles that lead to the products, and those were at most 0.5 eV lower.", "As a test of the program alone, VASP made r²SCAN+rVV10 single points on the same structures for 1099 steps of smaller fragments without spin. Its barriers differed from our DFT code's by a mean 0.004 eV (0.6% of their mean size), and by at most 0.03."], "outcome": "The top is a saddle that was converged on DFT's forces, with a negative curvature along its mode. DFT relaxations from its two sides gave the structures before and after it. Those could stop at 0.05 eV/Å, so either may be a shelf and no true minimum.", "top_above_the_reactants_eV": {"rev-vdW-DF2": 0.54, "r²SCAN+rVV10": 0.53, "optB88-vdW": 0.54, "RPBE": 0.53, "range": "0.01 eV, 2% of their mean size (0.01 eV without RPBE)"}, "reaction_energy_eV": {"rev-vdW-DF2": 0.02, "r²SCAN+rVV10": 0.04, "optB88-vdW": 0.03, "RPBE": 0.2, "range": "0.18 eV, of values near zero (0.02 eV without RPBE)", "signs": "too near zero to tell"}, "rates": {"about": "By transition-state theory, at kT/h over the highest in free energy of the top and the two sides, with no tunnelling, diffusion or count of equivalent paths. Where two fragments meet, a constant is per site, and is to be multiplied by both coverages. The adsorbate's atoms vibrate harmonically on a rigid slab, with imaginary modes and those under 50 cm⁻¹ raised to that, which understates the entropy of what is loosely bound.", "°C": [200, 300, 400], "forward": {"rev-vdW-DF2_zero_point_change_to_the_top_eV": -0.14, "rev-vdW-DF2_prefactor_over_the_top_at_300_°C_per_s": "5.6e+12", "log10_rate_constant_per_s": {"rev-vdW-DF2": [8.4, 9.2, 9.8], "r²SCAN+rVV10": [8.5, 9.3, 9.8], "optB88-vdW": [8.3, 9.2, 9.8], "RPBE": [8.5, 9.3, 9.9], "range": [0.2, 0.1, 0.1], "range_without_RPBE": [0.2, 0.1, 0.0]}}, "backward": {"rev-vdW-DF2_zero_point_change_to_the_top_eV": 0.04, "rev-vdW-DF2_prefactor_over_the_top_at_300_°C_per_s": "2.9e+13", "log10_rate_constant_per_s": {"rev-vdW-DF2": [7.5, 8.6, 9.3], "r²SCAN+rVV10": [7.7, 8.8, 9.5], "optB88-vdW": [7.5, 8.6, 9.3], "RPBE": [9.5, 10.2, 10.7], "range": [2.0, 1.6, 1.4], "range_without_RPBE": [0.2, 0.2, 0.2]}}}, "in_rev-vdW-DF2": {"apart": {"Zr(CH3CH(CH2)CH3)I3*": "Zr to 4 Al and 1 Zr; C to 1 Al; I to 1 Al (×3)", "Zr(CH3C(CH2)CH3)I3*": "Zr to 4 Al and 1 Zr; C to 1 Al (×2); I to 1 Al (×3)", "H*": "H to 2 Al"}, "along_the_path": {"before": {"eV_against_the_top_on_the_structures_mesh": -0.07, "parting_C5–H6_Å": 1.23, "bonded": "Zr to 4 Al and 1 Zr; I to 1 Al (×2); I to 2 Al"}, "top": {"eV_against_the_top_on_the_structures_mesh": 0.0, "parting_C5–H6_Å": 1.53, "bonded": "Zr to 4 Al and 1 Zr; H to 1 Al; I to 1 Al (×2); I to 2 Al"}, "after": {"eV_against_the_top_on_the_structures_mesh": -0.24, "parting_C5–H6_Å": 2.5, "bonded": "Zr to 4 Al and 1 Zr; H to 1 Al; I to 1 Al (×2); I to 2 Al"}}, "at_the_top": {"bonds_to_the_slab_Å": {"Zr1–Al(s)": [2.96, 3.17, 3.25, 3.35], "Zr1–Zr(s)": [3.16], "H6–Al(s)": [1.97], "I15–Al(s)": [2.79], "I16–Al(s)": [2.76], "I17–Al(s)": [2.76, 2.97]}, "own_bonds_Å": {"Zr1–C2": 2.42, "Zr1–C5": 2.74, "C2–C5": 1.43, "Zr1–H6": 2.01, "C5–C7": 1.52, "C5–C11": 1.52, "Zr1–I15": 2.95, "Zr1–I16": 3.01, "Zr1–I17": 3.23}, "bader_charge_e": -1.14, "bader_charges_e": {"Zr1": 1.46, "C2": -0.28, "C5": -0.04, "C7": 0.02, "C11": 0.02, "I15": -0.62, "I16": -0.66, "I17": -0.68}, "work_function_eV": {"clean": 4.21, "with_it": 3.98}, "d_band_centre_of_the_bonded_atoms_when_clean_eV": 1.24, "largest_move_of_a_slab_atom_Å": 0.13, "wavenumbers_cm-1": "564i 23 29 38 55 62 68 80 84 88 93 99 118 131 140 153 192 206 223 247 383 391 401 561 661 773 811 864 918 949 1005 1016 1093 1236 1309 1344 1361 1415 1418 1422 1426 1445 1472 2916 2924 2972 2979 3025 3030 3041 3112", "structure_Å": "Zr1 0.00 0.00 1.68; C2 1.03 0.12 3.87; H3 0.57 -0.70 4.43; H4 0.86 1.11 4.28; C5 2.27 -0.13 3.21; H6 1.98 -0.30 1.71; C7 2.96 -1.47 3.38; H8 3.65 -1.68 2.55; H9 3.55 -1.43 4.31; H10 2.25 -2.30 3.47; C11 3.26 1.01 3.08; H12 3.76 1.14 4.06; H13 4.04 0.78 2.35; H14 2.78 1.97 2.82; I15 -0.43 -2.80 2.48; I16 -2.74 0.36 2.87; I17 0.07 3.15 2.37; Zr(s) -0.45 0.01 -1.45; Al(s) -1.05 2.44 -0.05; Al(s) -2.93 0.48 0.12; Al(s) 2.20 -0.53 -0.23; Al(s) 0.13 -2.62 -0.24; Al(s) 1.10 4.55 -0.04"}}, "run_times": ["a search for a fragment's poses with the learned potential PET-MAD (101 atoms): 752 s on 16 vCPUs (AMD EPYC).", "a search for a step's saddles with the learned potential PET-MAD (101 atoms): 1,828 s on 16 vCPUs (AMD EPYC).", "rev-vdW-DF2 search for a saddle and its ends in our DFT code, with the learned potential PET-MAD choosing the steps (101 atoms): 1,063 s on 16 vCPUs (Intel Xeon).", "rev-vdW-DF2 relaxation of a slab in our DFT code (84 atoms): 34 s on 16 vCPUs (Intel Xeon).", "rev-vdW-DF2 single point on a slab in our DFT code, with a search for lower electronic states, 3 runs (84 to 101 atoms): 20 to 343 s each on 16 vCPUs (AMD EPYC).", "r²SCAN+rVV10 single point on a slab in our DFT code, with a search for lower electronic states, 2 runs (84 to 101 atoms): 112 to 283 s each on 16 vCPUs (AMD EPYC, Intel Xeon).", "optB88-vdW single point on a slab in our DFT code, with a search for lower electronic states, 2 runs (84 to 101 atoms): 51 to 71 s each on 16 vCPUs (AMD EPYC).", "RPBE single point on a slab in our DFT code, with a search for lower electronic states, 2 runs (84 to 101 atoms): 30 to 32 s each on 16 vCPUs (AMD EPYC).", "searches for saddles and their ends with a learned potential, and not DFT (101 atoms): 7 s on one shared H100.", "rev-vdW-DF2 force constants of an adsorbate by finite differences in our DFT code, 3 runs (101 atoms): 1,032 to 1,945 s each on 16 vCPUs (Intel Xeon)."]}